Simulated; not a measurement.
{"formula": "MgCrO4", "space_group": "C2/m", "property": "surface energy and band edges", "of": {"face": "(1 1 0)", "termination": "half a plane of O, with half a plane of O at 0.17 Å and Cr at 1.56 Å beneath it as cut"}, "method": {"name": "r²SCAN on a slab, with HSE06 for the band edges that are marked so", "program": "dft", "known_error": "In our tests on ten faces, ionisation energies were on average 0.4 eV off in HSE06 and 0.8 in r²SCAN, and up to 1.1 and 1.7 too low (MgO), and seven faces' affinities 0.3 and 0.4 eV off on average, and up to 0.9 and 1.2; the surface energy is untested."}, "notes": ["The band edges are the crystal's own, and leave out the face's states in the gap.", "The cut isn't flat, but goes round some atoms.", "The cut breaks 8.9 Mg–O (2.05 to 2.07 Å) bonds per nm², for the two new faces together.", "The slab is bare and stoichiometric. A learned potential (PET-OMat) chose its cut and starting positions, from which r²SCAN relaxed it, with its middle held. A reconstruction may have been missed.", "The remaining notes are on the crystal's structure and ground state.", "A real form can lie above another if it is made at high pressure or temperature. DFT can also misrank two forms, as r²SCAN puts rutile above anatase, and hcp Co above bcc.", "In a chromate or an alkali metal's vanadate, the gap in r²SCAN can be too wide, as four were by 15 to 23% in our tests."], "structure": {"cell": {"a": 9.92, "b": 9.125, "c": 6.743, "beta": 103.89}, "sites": [["Mg", "4g", 0, 0.1806, 0], ["Mg", "4i", 0.2043, 0, 0.3641], ["Cr", "4h", 0, 0.2551, 0.5], ["Cr", "4i", 0.2754, 0, 0.9108], ["O", "4i", 0.143, 0, 0.0373], ["O", "4i", 0.2135, 0, 0.6667], ["O", "8j", 0.0441, 0.1556, 0.3167], ["O", "8j", 0.133, 0.3533, 0.6038], ["O", "8j", 0.136, 0.3524, 0.0233]], "relaxed_in": "r²SCAN", "starting_structure": "a calculated one from the Materials Project", "slab": {"atoms": 72, "thickness_A": 19.9, "surface_cell": {"a": 6.74, "b": 6.74, "gamma": 79.8}}}, "values": {"surface_energy_J_per_m2": 0.42, "ionisation_energy_eV": 8.65, "electron_affinity_eV": 6.01, "ionisation_energy_hse06_eV": 9.38, "electron_affinity_hse06_eV": 5.6, "gap_at_face_eV": 2.45, "filled_surface_states_above_valence_top_eV": 0.19, "tensile_surface_stress_averaged_over_directions_N_per_m": 1.5, "outer_atoms_move_out_from_slab_middle_A": {"O": 0.04}}, "ground_state": {"method": "r²SCAN", "program": "dft", "energy_above_hull_meV_per_atom": 14, "magnetic_order": "none"}, "notes_on_the_results": {"notes": ["Another cut of this face gives 0.35 J/m².", "The remaining notes are on the crystal's structure and ground state.", "The crystal lies 14 meV per atom above another structure of this formula, one from the Materials Project in space group Cmcm."]}, "run_times": {"this_property": ["The learned potential PET-OMat, first guess at the structure, which DFT may not use (24 atoms): 10 s on 4 vCPUs (Intel Xeon).", "The learned potential PET-OMat, screening and relaxations of candidate slabs, 4 runs: from 2.1 min (at most 128 atoms, 1 face) to 14 min (at most 128 atoms, 12 faces) on 16 vCPUs, summing to 27 min.", "r²SCAN relaxation in a fixed cell, 3 runs (cell with vacuum): from 3 s (48 atoms, 9 k-points, 4 steps) to 4 s (48 atoms, 9 k-points, 6 steps) on one H100 GPU, summing to 11 s.", "r²SCAN relaxation in a fixed cell (48 atoms, 9 k-points, cell with vacuum, 5 steps): 58 s on 4 vCPUs (AMD EPYC 9R45).", "r²SCAN single point, 6 runs: from 16 s (24 atoms, 36 k-points) to 66 s (48 atoms, 9 k-points, cell with vacuum) on 4 vCPUs, summing to 3.8 min.", "r²SCAN single point (72 atoms, 9 k-points, cell with vacuum): 3 s on one H100 GPU.", "r²SCAN relaxation in a fixed cell, 4 runs (cell with vacuum): from 17 s (72 atoms, 9 k-points, 4 steps) to 34 s (72 atoms, 9 k-points, 5 steps) on 16 vCPUs, summing to 99 s.", "r²SCAN single point, 6 runs (cell with vacuum): from 10 s (72 atoms, 4 k-points) to 50 s (120 atoms, 9 k-points) on 16 vCPUs, summing to 1.9 min.", "r²SCAN single point, 3 runs (48 atoms, 4 k-points, cell with vacuum): 35 to 47 s each on 4 vCPUs (Intel Xeon), summing to 2.1 min.", "r²SCAN single point with band energies, 4 runs (9 k-points, cell with vacuum): from 50 s (72 atoms, bands at 13 k-points) to 2.5 min (120 atoms, bands at 17 k-points) on 16 vCPUs (Intel Xeon), summing to 6.2 min.", "r²SCAN single point with band energies, 2 runs (24 atoms, bands at 1 k-point): 9 s (3×3×3 k-mesh) and 12 s (45 k-points) on 4 vCPUs (Intel Xeon).", "HSE06 single point with band energies (24 atoms, 45 k-points, bands at 4 k-points): 65 s on 16 vCPUs (Intel Xeon).", "HSE06 single point, 4 runs (4 k-points, cell with vacuum): from 20 s to 96 s (both of those: 48 atoms) on 16 vCPUs, summing to 3.6 min.", "Together these used 12 vCPU-hours and 14 s of an H100.", "These runs were for 4 cuts of its faces together."]}}